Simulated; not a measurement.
{"material": "HfN on GaAs(001)", "family": "semiconductors under one contact", "design": {"semiconductor": "GaAs", "face": "(001)", "contact": "HfN"}, "name": "HfN on GaAs(001)", "semiconductor": "GaAs", "semiconductor_face": "(001)", "contact": "HfN", "contact_structure": "rock salt", "contact_space_group": "Fm-3m", "spin": "none, so any magnetic order is left out", "terminating_element": null, "segregated_element": null, "method": "Periodic cells of alternating semiconductor and contact, each with two interfaces and its own orientation of the contact, which takes the strain. The learned potential PET-MAD chose each cell's endings and arrangement. Our DFT code then relaxed all but the semiconductor's middle in r²SCAN (PAW, 480 eV). A barrier joins r²SCAN's Fermi level to the bulk's HSE06 band edges through the electrostatic potential in that middle, with spin–orbit coupling in the valence edge. It and the interface energy are means of the cell's two interfaces. The interface energy is against the bulk semiconductor and the strained contact, whose strain energy is the learned potential's, at the chemical potentials given, which are in the middle of any range that is left free, and against the pure element for any added atoms. That with no reservoir has each cell at the potentials that favour it least, of those that the two crystals allow. A relaxation has settled once its forces are under 0.12 eV/Å and the next step promises under 0.03 eV, or once they are under 0.35 eV/Å and two steps have gained under 0.03 eV.", "check_against_measurements": {"summary": "The calculated electron barriers were compared with 84 published values, for cleanly laid metals and a few silicides on 16 semiconductors, and their difference between two semiconductors under one contact was 0.42 eV off (root mean square), or 0.38 eV without two partly finished cases. Diamond, SiC, GaN and ZnO were then set aside, as their barriers had been 0.6 to 1.2 eV off in separate checks of changing the contact, and on the other eleven it was 0.30 eV off, against 0.58 eV for predicting none, with barriers that were 0.16 eV too low on average, and nearly 0.4 eV on ZnS, ZnTe and CdTe. The difference between two contacts on one III–V crystal was worse than predicting none, and so was that between two nitrides or other such compounds on Si or Ge. On Ge, counting a later comparison, six of the seven contacts that were calculated under 0.35 eV measure 0.49 to 0.60. The ordered alloys, InAs, GaSb, AlSb, AlP, BP, BAs, BeTe, CdSe, the polar faces of CdS, compound contacts on any of these but Si and Ge, hole barriers, interface energies and the effect of changing the face are unchecked.", "properties": {"electron barrier": {"bar": "missed, with an error in a change of 0.42 eV, against a bar of 0.40 and 1.50 for predicting no change, once two partly finished cases are counted", "least_change_taken_as_resolved": "0.45 eV"}}, "failed": {"a barrier's change between two contacts on one III–V crystal": "an error in a change of 0.22 eV, against a bar of 0.40 and 0.17 for predicting no change", "a barrier's change between two nitrides or other such compounds on Si or Ge": "an error in a change of 0.36 eV, against a bar of 0.40 and 0.26 for predicting no change"}}, "notes": ["with one cell, the barrier is that of the arrangement found, and another search could give a different one", "arsenic's chemical potential is against its layers as r²SCAN relaxed them, which lie much further apart than in grey arsenic", "every interface is clean and at 0 K; the search lets the outer 3 to 4 Å of each crystal mix, which for a reactive metal can take up most or all of the contact, as that may be only 11 Å thick", "the search is short and can miss the lowest arrangement, and the barriers have no image lowering or band bending", "the k-mesh is shifted to leave out the zone's centre, so states at a band's very edge aren't sampled; a negative barrier means that the Fermi level lies in the band, and its size is rough", "VASP supplied the band edges' small steps from the k-mesh to the true extrema, and the spin–orbit shift"], "caution": "Some of these results are doubtful; see the notes after them.", "electron_barrier_eV": 0.95, "hole_barrier_eV": 0.28, "hse06_band_gap_eV": 1.23, "interface_energy_J_per_m2": 0.98, "interface_energy_with_no_reservoir_J_per_m2": 1.58, "values_are": "means over the cells", "cells_without_a_result": 0, "barrier_standard_error_eV": 0.14, "barrier_standard_error_is": "from the 0.14 eV by which such a contact's cells usually scatter", "chemical_potentials_against_the_elements_eV": {"Ga": -0.45, "As": -0.45, "Hf": -1.88, "N": -1.88}, "cells": [{"contact_face": "(100)", "contact_strains_percent": [-0.9, -0.9], "area_angstrom2": 80.4, "formula": "As45Ga40Hf46N48", "electron_barrier_eV": 0.95, "hole_barrier_eV": 0.28, "interface_energy_J_per_m2": 0.98, "k_mesh": [4, 4, 1], "largest_force_eV_per_angstrom": 0.064, "relaxation_settled": true, "thickest_mixed_layer_angstrom": 0.0, "contact_atoms": 94, "contact_atoms_over_3.6_angstrom_from_the_semiconductors": 64, "structure_from_the_learned_potential": {"lattice_angstrom": [[4.01, 8.019, 0.0], [-8.019, 4.01, 0.0], [1.065, 1.958, 39.281]], "species": ["N", "N", "N", "N", "N", "N", "N", "Hf", "Hf", "N", "Hf", "Hf", "Hf", "Hf", "Hf", "Hf", "N", "N", "N", "N", "N", "N", "N", "N", "Hf", "Hf", "Hf", "Hf", "Hf", "Hf", "Hf", "As", "As", "As", "As", "As", "Ga", "Ga", "Ga", "Ga", "Ga", "As", "As", "As", "As", "As", "Ga", "Ga", "Ga", "Ga", "Ga", "As", "As", "As", "As", "As", "Ga", "Ga", "Ga", "Ga", "Ga", "As", "As", "As", "As", "As", "Ga", "Ga", "Ga", "Ga", "Ga", "As", "As", "As", "As", "As", "Ga", "Ga", "Ga", "Ga", "Ga", "As", "As", "As", "As", "As", "Ga", "Ga", "Ga", "Ga", "Ga", "As", "As", "As", "As", "As", "Ga", "Ga", "Ga", "Ga", "Ga", "As", "As", "As", "As", "As", "Ga", "Ga", "Ga", "Ga", "Ga", "As", "As", "As", "As", "As", "Hf", "Hf", "Hf", "Hf", "Hf", "Hf", "Hf", "N", "N", "N", "N", "N", "N", "N", "N", "Hf", "Hf", "Hf", "Hf", "Hf", "Hf", "N", "Hf", "Hf", "N", "N", "N", "N", "N", "N", "N", "N", "N", "N", "N", "N", "N", "N", "N", "Hf", "Hf", "Hf", "Hf", "Hf", "Hf", "Hf", "Hf", "N", "N", "N", "N", "N", "N", "N", "N", "Hf", "Hf", "Hf", "Hf", "Hf", "Hf", "Hf", "Hf"], "cartesian_positions_angstrom": [[-2.003, 4.068, -16.313], [-6.01, 6.069, -16.274], [0.005, 8.075, -16.251], [-3.037, 7.063, -16.139], [0.975, 5.094, -16.138], [-0.967, 1.07, -16.117], [-4.979, 3.045, -16.117], [-5.053, 8.062, -16.21], [-1.981, 9.06, -16.203], [-4.008, 10.077, -16.11], [-1.029, 6.052, -16.212], [1.988, 7.094, -16.199], [-6.981, 4.077, -16.192], [-0.012, 3.083, -16.202], [-2.974, 2.078, -16.19], [-4.0, 5.044, -16.195], [-1.009, 6.246, -14.1], [-2.998, 1.885, -14.084], [0.194, 3.026, -14.085], [-4.197, 5.121, -14.038], [-5.094, 8.097, -14.026], [-2.009, 9.043, -13.997], [-6.939, 4.028, -13.991], [2.026, 7.106, -13.98], [-2.993, 6.948, -13.903], [-1.008, 1.191, -13.84], [-4.01, 10.081, -13.848], [0.834, 5.054, -13.845], [-4.846, 3.088, -13.82], [0.002, 8.078, -13.432], [-6.033, 6.09, -13.393], [-0.148, 10.03, -11.393], [0.148, 6.094, -11.394], [-0.023, 1.232, -11.299], [-3.968, 6.958, -11.279], [-4.016, 9.506, -11.135], [-2.045, 2.03, -10.063], [-6.094, 6.053, -9.976], [-1.892, 6.118, -9.968], [-1.969, 9.947, -9.828], [1.97, 6.016, -9.819], [-2.02, 4.04, -8.627], [-5.974, 4.022, -8.556], [2.005, 8.077, -8.516], [1.932, 3.988, -8.466], [-1.944, 7.993, -8.397], [-3.991, 4.01, -7.13], [-8.004, 4.042, -7.13], [-0.069, 4.003, -7.091], [-4.024, 7.99, -7.08], [0.06, 8.012, -7.026], [-3.997, 2.023, -5.666], [-4.008, 5.992, -5.666], [-4.01, 10.035, -5.699], [-0.012, 2.004, -5.667], [0.0, 5.993, -5.651], [2.005, 6.015, -4.253], [-2.005, 2.005, -4.253], [-2.005, 6.015, -4.253], [-2.005, 10.024, -4.253], [-6.015, 6.015, -4.253], [2.005, 8.019, -2.835], [-2.005, 4.01, -2.835], [-2.005, 8.019, -2.835], [-6.015, 4.01, -2.835], [2.005, 4.01, -2.835], [-4.01, 8.019, -1.418], [4.01, 8.019, -1.418], [0.0, 4.01, -1.418], [0.0, 8.019, -1.418], [-4.01, 4.01, -1.418], [-4.01, 10.024, 0.0], [0.0, 2.005, 0.0], [0.0, 6.015, 0.0], [-4.01, 2.005, 0.0], [-4.01, 6.015, 0.0], [-2.005, 6.015, 1.418], [-2.005, 10.024, 1.418], [-6.015, 6.015, 1.418], [2.005, 6.015, 1.418], [-2.005, 2.005, 1.418], [-2.005, 8.019, 2.835], [-6.015, 4.01, 2.835], [2.005, 4.01, 2.835], [2.005, 8.019, 2.835], [-2.005, 4.01, 2.835], [0.0, 4.01, 4.253], [0.0, 8.019, 4.253], [-4.01, 4.01, 4.253], [-4.01, 8.019, 4.253], [0.0, 0.0, 4.253], [-0.022, 6.013, 5.666], [-4.009, 2.017, 5.668], [-3.99, 6.002, 5.666], [-3.998, 10.025, 5.698], [-0.02, 2.004, 5.651], [-6.022, 5.959, 7.027], [1.975, 6.034, 7.08], [-2.011, 2.078, 7.092], [-1.974, 10.014, 7.131], [-2.004, 6.001, 7.131], [-6.044, 7.964, 8.396], [1.987, 8.097, 8.466], [-5.958, 4.013, 8.514], [-1.995, 7.982, 8.558], [-1.975, 4.029, 8.625], [0.002, 0.04, 9.825], [-4.092, 7.985, 9.828], [0.103, 3.905, 9.969], [0.039, 8.104, 9.972], [-3.986, 4.05, 10.06], [-4.525, 10.035, 11.135], [0.947, 5.981, 11.279], [-0.766, 10.048, 11.303], [0.083, 1.867, 11.396], [-4.007, 6.163, 11.394], [0.084, 8.047, 13.405], [-5.948, 6.021, 13.434], [-2.921, 6.857, 13.825], [-0.957, 1.186, 13.848], [-3.946, 10.035, 13.846], [-4.814, 3.024, 13.845], [0.936, 5.004, 13.901], [-6.919, 3.995, 13.981], [-1.982, 8.954, 13.995], [-4.984, 8.032, 13.99], [2.09, 7.106, 14.018], [-0.892, 6.203, 14.025], [-2.977, 1.828, 14.082], [-4.124, 5.013, 14.095], [0.238, 3.018, 14.106], [-0.967, 6.009, 16.187], [-3.934, 4.987, 16.203], [-2.925, 2.029, 16.202], [-1.932, 8.996, 16.193], [-6.932, 4.032, 16.203], [0.048, 3.038, 16.219], [-3.949, 10.032, 16.108], [-4.968, 8.002, 16.198], [2.056, 7.064, 16.203], [-2.965, 6.992, 16.116], [-4.939, 2.984, 16.125], [-0.913, 1.039, 16.139], [1.054, 5.05, 16.13], [-5.951, 6.017, 16.263], [0.061, 8.026, 16.245], [-1.941, 4.017, 16.309], [-3.949, 5.017, 18.504], [-2.942, 2.012, 18.482], [0.067, 3.018, 18.51], [-6.95, 4.019, 18.506], [-1.939, 9.026, 18.486], [-0.939, 6.025, 18.452], [2.068, 7.03, 18.488], [-4.951, 8.023, 18.467], [-3.946, 10.032, 18.482], [-2.949, 7.024, 18.504], [0.061, 8.03, 18.532], [1.068, 5.028, 18.5], [-5.952, 6.018, 18.554], [-4.954, 3.008, 18.523], [-1.943, 4.017, 18.562], [-0.933, 1.01, 18.528], [-4.945, 3.013, 20.79], [0.062, 8.031, 20.792], [-0.941, 1.014, 20.798], [-3.949, 10.032, 20.768], [-2.945, 7.026, 20.788], [-1.936, 4.016, 20.819], [1.069, 5.022, 20.778], [-5.944, 6.027, 20.816], [-4.948, 8.03, 20.724], [-3.945, 5.016, 20.78], [-0.94, 6.024, 20.715], [0.071, 3.012, 20.78], [-6.953, 4.019, 20.797], [-1.951, 9.032, 20.762], [-2.944, 2.014, 20.747], [2.068, 7.031, 20.756]]}, "structure_relaxed_in_r2scan": {"lattice_angstrom": [[4.01, 8.019, 0.0], [-8.019, 4.01, 0.0], [1.081, 1.968, 39.348]], "species": ["N", "N", "N", "N", "N", "N", "N", "Hf", "Hf", "N", "Hf", "Hf", "Hf", "Hf", "Hf", "Hf", "N", "N", "N", "N", "N", "N", "N", "N", "Hf", "Hf", "Hf", "Hf", "Hf", "Hf", "Hf", "As", "As", "As", "As", "As", "Ga", "Ga", "Ga", "Ga", "Ga", "As", "As", "As", "As", "As", "Ga", "Ga", "Ga", "Ga", "Ga", "As", "As", "As", "As", "As", "Ga", "Ga", "Ga", "Ga", "Ga", "As", "As", "As", "As", "As", "Ga", "Ga", "Ga", "Ga", "Ga", "As", "As", "As", "As", "As", "Ga", "Ga", "Ga", "Ga", "Ga", "As", "As", "As", "As", "As", "Ga", "Ga", "Ga", "Ga", "Ga", "As", "As", "As", "As", "As", "Ga", "Ga", "Ga", "Ga", "Ga", "As", "As", "As", "As", "As", "Ga", "Ga", "Ga", "Ga", "Ga", "As", "As", "As", "As", "As", "Hf", "Hf", "Hf", "Hf", "Hf", "Hf", "Hf", "N", "N", "N", "N", "N", "N", "N", "N", "Hf", "Hf", "Hf", "Hf", "Hf", "Hf", "N", "Hf", "Hf", "N", "N", "N", "N", "N", "N", "N", "N", "N", "N", "N", "N", "N", "N", "N", "Hf", "Hf", "Hf", "Hf", "Hf", "Hf", "Hf", "Hf", "N", "N", "N", "N", "N", "N", "N", "N", "Hf", "Hf", "Hf", "Hf", "Hf", "Hf", "Hf", "Hf"], "cartesian_positions_angstrom": [[-2.001, 4.063, -16.335], [-6.022, 6.074, -16.355], [-0.012, 8.076, -16.336], [-3.034, 7.085, -16.173], [0.975, 5.085, -16.159], [-0.978, 1.058, -16.146], [-5.004, 3.042, -16.144], [-5.048, 8.084, -16.19], [-1.992, 9.067, -16.148], [-4.002, 10.08, -16.111], [-1.04, 6.053, -16.211], [1.991, 7.088, -16.166], [-6.991, 4.066, -16.185], [-0.023, 3.086, -16.173], [-2.985, 2.078, -16.192], [-4.001, 5.045, -16.171], [-0.989, 6.294, -14.099], [-3.028, 1.843, -14.095], [0.225, 3.002, -14.082], [-4.255, 5.151, -14.034], [-5.088, 8.089, -14.01], [-2.012, 9.058, -13.981], [-6.96, 4.036, -13.999], [2.008, 7.09, -13.966], [-3.032, 6.935, -13.939], [-0.99, 1.202, -13.873], [-4.024, 10.078, -13.797], [0.817, 5.081, -13.889], [-4.861, 3.089, -13.863], [-0.013, 8.085, -13.334], [-6.039, 6.108, -13.301], [-0.159, 10.075, -11.384], [0.152, 6.067, -11.382], [0.008, 1.217, -11.295], [-3.97, 6.925, -11.265], [-4.025, 9.453, -11.122], [-2.032, 2.026, -10.088], [-6.08, 6.057, -9.936], [-1.88, 6.115, -9.972], [-1.976, 9.948, -9.824], [1.969, 6.012, -9.814], [-2.02, 4.032, -8.626], [-5.983, 4.02, -8.53], [2.01, 8.083, -8.516], [1.933, 3.993, -8.439], [-1.938, 7.99, -8.39], [-3.986, 4.002, -7.124], [-8.009, 4.048, -7.117], [-0.08, 4.004, -7.084], [-4.016, 7.986, -7.074], [0.068, 8.014, -7.028], [-3.997, 2.021, -5.663], [-4.006, 5.989, -5.667], [-4.01, 10.035, -5.698], [-0.012, 2.008, -5.662], [0.0, 5.998, -5.652], [2.005, 6.015, -4.253], [-2.005, 2.005, -4.253], [-2.005, 6.015, -4.253], [-2.005, 10.024, -4.253], [-6.015, 6.015, -4.253], [2.005, 8.019, -2.835], [-2.005, 4.01, -2.835], [-2.005, 8.019, -2.835], [-6.015, 4.01, -2.835], [2.005, 4.01, -2.835], [-4.01, 8.019, -1.418], [4.01, 8.019, -1.418], [0.0, 4.01, -1.418], [0.0, 8.019, -1.418], [-4.01, 4.01, -1.418], [-4.01, 10.024, 0.0], [0.0, 2.005, 0.0], [0.0, 6.015, 0.0], [-4.01, 2.005, 0.0], [-4.01, 6.015, 0.0], [-2.005, 6.015, 1.418], [-2.005, 10.024, 1.418], [-6.015, 6.015, 1.418], [2.005, 6.015, 1.418], [-2.005, 2.005, 1.418], [-2.005, 8.019, 2.835], [-6.015, 4.01, 2.835], [2.005, 4.01, 2.835], [2.005, 8.019, 2.835], [-2.005, 4.01, 2.835], [0.0, 4.01, 4.253], [0.0, 8.019, 4.253], [-4.01, 4.01, 4.253], [-4.01, 8.019, 4.253], [0.0, 0.0, 4.253], [-0.026, 6.011, 5.666], [-4.005, 2.018, 5.661], [-3.994, 6.002, 5.662], [-3.998, 10.025, 5.697], [-0.013, 2.005, 5.652], [-6.019, 5.95, 7.03], [1.972, 6.024, 7.072], [-2.007, 2.087, 7.081], [-1.966, 10.018, 7.115], [-2.012, 5.994, 7.122], [-6.042, 7.958, 8.391], [1.992, 8.095, 8.435], [-5.95, 4.006, 8.517], [-1.995, 7.992, 8.526], [-1.979, 4.028, 8.622], [-0.001, 0.04, 9.814], [-4.084, 7.996, 9.824], [0.102, 3.894, 9.972], [0.043, 8.098, 9.927], [-3.984, 4.035, 10.086], [-4.581, 10.044, 11.125], [0.906, 5.991, 11.26], [-0.775, 10.017, 11.299], [0.057, 1.86, 11.379], [-3.95, 6.175, 11.376], [0.1, 8.058, 13.314], [-5.94, 6.028, 13.329], [-2.926, 6.852, 13.859], [-0.921, 1.194, 13.886], [-3.932, 10.043, 13.798], [-4.805, 3.003, 13.888], [0.948, 5.042, 13.928], [-6.93, 4.014, 13.969], [-1.96, 8.982, 13.999], [-4.962, 8.03, 13.986], [2.088, 7.099, 14.007], [-0.855, 6.26, 14.044], [-2.996, 1.788, 14.087], [-4.156, 5.048, 14.092], [0.294, 2.999, 14.097], [-0.952, 6.022, 16.197], [-3.921, 4.998, 16.176], [-2.916, 2.03, 16.204], [-1.925, 9.002, 16.165], [-6.932, 4.028, 16.194], [0.055, 3.051, 16.184], [-3.942, 10.024, 16.108], [-4.951, 8.013, 16.177], [2.072, 7.068, 16.167], [-2.956, 7.02, 16.147], [-4.935, 2.995, 16.148], [-0.915, 1.037, 16.164], [1.083, 5.047, 16.159], [-5.942, 6.034, 16.348], [0.077, 8.041, 16.338], [-1.936, 4.014, 16.34], [-3.964, 5.015, 18.548], [-2.948, 2.014, 18.534], [0.082, 3.018, 18.553], [-6.922, 4.04, 18.567], [-1.915, 9.037, 18.544], [-0.907, 6.04, 18.505], [2.051, 7.033, 18.546], [-4.954, 8.022, 18.521], [-3.927, 10.079, 18.47], [-2.912, 7.012, 18.485], [0.053, 8.002, 18.56], [1.058, 5.051, 18.462], [-5.951, 5.99, 18.563], [-4.98, 3.027, 18.463], [-1.924, 4.073, 18.582], [-0.897, 0.983, 18.486], [-4.918, 3.012, 20.804], [0.086, 8.061, 20.815], [-0.961, 1.043, 20.806], [-3.944, 10.009, 20.776], [-2.958, 7.062, 20.806], [-1.931, 3.995, 20.84], [1.097, 5.021, 20.796], [-5.928, 6.059, 20.829], [-4.92, 8.047, 20.786], [-3.907, 5.037, 20.868], [-0.96, 6.022, 20.762], [0.065, 3.005, 20.872], [-6.972, 4.021, 20.865], [-1.952, 9.041, 20.873], [-2.911, 2.032, 20.794], [2.106, 7.053, 20.872]]}}], "notes_on_the_results": {"notes": ["in cell 1 the two interfaces together are rich in the semiconductor's anions, as the search could choose among a face's endings and add atoms; a real contact with fewer to draw on could have another barrier", "the search could add or remove atoms at the chemical potentials given, as if from a reservoir, and the interface energy includes what that gained; had the two crystals been their only source, with pure elements left over, the same cells would give 1.58 J/m², or less if those elements reacted in turn", "the calculated gap is 0.2 to 0.4 eV narrower than the measured one"]}, "run_times": ["structure search with the learned potential PET-MAD, 6 runs (107 to 211 atoms): 509 to 1,109 s each on 16 vCPUs (AMD EPYC).", "r²SCAN relaxation in our DFT code (179 atoms): 1,035 s on 16 vCPUs (AMD EPYC).", "r²SCAN single point in our DFT code (179 atoms): 1,267 s on 60 vCPUs (Intel Xeon)."]}